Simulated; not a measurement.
{"formula": "Ba6BiAs2Cl3", "space_group": "C2/m", "property": "electric field gradients and quadrupole couplings", "method": {"name": "r²SCAN+rVV10", "program": "dft", "known_error": "In our tests on 74 crystals, 83 quadrupole couplings of various elements lay typically 10% from the measured ones, and within 25% four times in five, though small ones can be far off."}, "notes": ["The gradients are for atoms at rest. Vzz is the tensor's principal value of largest size. A coupling is the size of eQVzz/h, for the isotope's tabulated quadrupole moment Q (Stone, IAEA, INDC(NDS)-0833, 2021, and for Bi arXiv:2503.19488). A site's number counts its element's sites in the structure's order. The gradients are calculated with harder PAW data than usual, which can change the gradients at elements other than Bi by about a tenth.", "Spin–orbit coupling is left out, which can move the gradients at and beside Bi. In our tests it moved some heavy elements' by next to nothing, and Bi's in Bi₂Se₃ by over half.", "The remaining notes are on the crystal's structure and ground state.", "Without spin–orbit coupling, the gap in r²SCAN+rVV10 of a compound of Pb, Bi or Po can be far wider than the real one, as it is in PbTe and Bi₂Te₃.", "With spin–orbit coupling a gap in r²SCAN+rVV10 is usually too narrow, so it needn't be nearer the real one than the gap without."], "values": {"sites": {"Ba1": {"Vzz_1e21_V_per_m2": 6.03, "asymmetry": 0.29, "isotope": "137Ba", "quadrupole_coupling_size_MHz": 34.4, "highest_NQR_line_MHz": 17.4}, "Ba2": {"Vzz_1e21_V_per_m2": 6.04, "asymmetry": 0.21, "isotope": "137Ba", "quadrupole_coupling_size_MHz": 34.5, "highest_NQR_line_MHz": 17.4}, "Ba3": {"Vzz_1e21_V_per_m2": 6.35, "asymmetry": 0.15, "isotope": "137Ba", "quadrupole_coupling_size_MHz": 36.3, "highest_NQR_line_MHz": 18.2}, "Bi": {"Vzz_1e21_V_per_m2": 15.4, "asymmetry": 0.09, "Vzz_axis": "at 58° to its shortest bond (to Ba)", "isotope": "209Bi", "quadrupole_coupling_size_MHz": 157, "highest_NQR_line_MHz": 26.1}, "As": {"Vzz_1e21_V_per_m2": 3.58, "asymmetry": 0.11, "isotope": "75As", "quadrupole_coupling_size_MHz": 26.9, "highest_NQR_line_MHz": 13.5}, "Cl1": {"Vzz_1e21_V_per_m2": -2.08, "asymmetry": 0.09, "isotope": "35Cl", "quadrupole_coupling_size_MHz": 4.11, "highest_NQR_line_MHz": 2.06}, "Cl2": {"Vzz_1e21_V_per_m2": -2.19, "asymmetry": 0.08, "isotope": "35Cl", "quadrupole_coupling_size_MHz": 4.32, "highest_NQR_line_MHz": 2.16}}}, "structure": {"cell": {"a": 20.317, "b": 4.821, "c": 9.261, "beta": 99.42}, "sites": [["Ba", "4i", 0.1686, 0, 0.1036], ["Ba", "4i", 0.1716, 0, 0.5778], ["Ba", "4i", 0.4944, 0, 0.7419], ["Bi", "2a", 0, 0, 0], ["As", "4i", 0.3329, 0, 0.6596], ["Cl", "2c", 0, 0, 0.5], ["Cl", "4i", 0.3317, 0, 0.164]], "relaxed_in": "r²SCAN+rVV10", "starting_structure": "a calculated one from the Alexandria database"}, "ground_state": {"method": "r²SCAN+rVV10", "program": "dft", "energy_above_hull_meV_per_atom": 42, "magnetic_order": "none"}, "notes_on_the_results": {"notes": ["By Löwdin's projections, Bi's p orbital along the axis of Vzz holds 1.33 electrons, and the two across it 1.32 each on average. These counts move charge from anions to cations, so they compare only between sites with like neighbours, and to about 0.03 electron. In our tests an imbalance of under 0.2 electron followed the gradient poorly."]}, "run_times": {"this_property": ["r²SCAN+rVV10 single point with electric field gradients (12 atoms, 96 k-points, 800 eV cutoff): 50 s on 16 vCPUs (Intel Xeon).", "r²SCAN+rVV10 single point (12 atoms, 96 k-points): 29 s on 16 vCPUs (Intel Xeon).", "Together these used 21 vCPU-minutes."]}}